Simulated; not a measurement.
{"material": "amorphous Al₅₇Sr₄₃ oxide", "nominal_atomic_percent": {"Al": 24.95, "O": 56.24, "Sr": 18.82}, "how_its_cells_were_made": "The learned potential PET-MAD-S 1.6 cooled 6 melts of about 99 atoms (starting temperature 3500 to 3900 K) at 77 to 87 K/ps, with its pressure corrected to DFT's, to 45% of their starting temperature, and then to 300 K in a few ps. VASP, in r²SCAN+rVV10 without spin, then relaxed each glass's atoms and volume at 0 K. Springs kept the hot anions from pairing. So fast a quench leaves more disorder than a real glass has, and the composition may really crystallise or unmix.", "cell": "Number 3 of 6. One cell's values scatter about the glass's.", "atoms_in_the_cell": {"Al": 24, "O": 55, "Sr": 19}, "structure": {"method": "A learned potential's quench, last relaxed in r²SCAN+rVV10 by our DFT code.", "cubic_cell_side_angstrom": 11.268, "positions_angstrom": {"Al": [[9.17, 7.82, 6.11], [4.65, 8.04, 10.16], [10.26, 9.86, 0.64], [4.04, 0.08, 2.88], [9.63, 7.03, 1.38], [2.08, 1.72, 9.81], [9.89, 9.3, 3.47], [0.99, 8.58, 6.7], [10.57, 1.35, 10.6], [1.42, 0.12, 1.09], [7.77, 2.08, 7.72], [0.29, 3.01, 4.67], [5.92, 2.65, 2.72], [6.67, 8.58, 8.08], [8.16, 0.0, 9.68], [2.98, 6.54, 1.04], [5.63, 5.19, 4.8], [4.95, 8.67, 1.9], [6.73, 2.69, 10.88], [6.11, 2.31, 5.64], [3.77, 3.98, 10.52], [9.23, 4.48, 10.69], [4.61, 2.73, 8.1], [7.43, 7.63, 3.61]], "O": [[2.13, 3.3, 10.57], [7.07, 2.85, 1.43], [6.12, 8.71, 3.23], [1.8, 7.83, 5.32], [0.05, 1.2, 0.96], [4.91, 10.4, 1.64], [3.68, 7.62, 2.38], [10.32, 3.65, 3.57], [4.27, 9.62, 9.46], [4.43, 1.76, 2.72], [4.04, 4.28, 8.74], [5.49, 4.29, 3.28], [2.35, 11.03, 2.5], [7.18, 0.92, 10.79], [9.77, 2.84, 11.0], [0.42, 1.44, 9.23], [1.55, 6.05, 1.9], [9.7, 10.99, 10.63], [8.06, 7.62, 7.47], [1.21, 7.56, 8.14], [5.6, 7.97, 0.42], [6.85, 6.39, 4.62], [3.98, 5.23, 0.46], [11.16, 10.12, 4.23], [4.09, 5.72, 5.37], [11.12, 1.78, 5.84], [2.36, 0.41, 10.93], [7.46, 4.32, 10.54], [4.98, 2.8, 10.97], [9.75, 5.18, 9.19], [8.91, 1.05, 8.54], [8.64, 3.44, 7.14], [6.83, 1.92, 4.05], [10.51, 7.81, 2.71], [9.79, 6.32, 5.58], [6.99, 1.07, 6.52], [3.49, 1.5, 8.76], [4.18, 10.7, 4.53], [9.25, 10.26, 2.08], [6.33, 2.59, 8.65], [1.46, 2.43, 3.52], [7.43, 9.74, 9.28], [3.05, 7.58, 10.85], [8.55, 8.71, 4.57], [6.32, 4.04, 5.92], [9.84, 5.42, 0.78], [9.65, 8.28, 0.09], [5.83, 9.25, 6.69], [7.98, 7.14, 2.03], [1.67, 10.19, 7.09], [1.12, 4.25, 5.71], [4.46, 2.22, 6.34], [10.46, 8.81, 6.81], [0.7, 9.79, 0.73], [5.74, 7.32, 8.97]], "Sr": [[10.14, 7.44, 9.01], [1.91, 9.36, 9.73], [9.16, 1.81, 2.23], [0.42, 6.06, 4.21], [8.56, 4.43, 4.97], [6.29, 5.45, 1.15], [7.09, 5.21, 8.22], [4.75, 0.34, 10.78], [4.28, 8.1, 5.01], [6.71, 10.6, 4.86], [10.87, 3.51, 7.79], [4.1, 10.89, 7.23], [2.61, 5.74, 7.26], [3.29, 3.51, 4.35], [1.61, 0.28, 4.8], [1.53, 8.67, 2.82], [10.64, 11.25, 7.19], [7.42, 9.38, 0.57], [0.66, 3.82, 1.35]]}}, "density": {"method": "The volume that VASP's r²SCAN+rVV10 gave after the learned potential's quench.", "known_error": "It was 4% from the measured density (root mean square) in 45 oxide glasses and dense films.", "g_per_cm3": 3.71}, "thermal_conductivity": {"method": "Calculated by the harmonic theory of Allen and Feldman, in r²SCAN+rVV10 without spin, by our plane-wave PAW DFT code. That relaxed the cell's atoms again at its volume, to 0.003 eV/Å, and found its force constants by perturbation theory, at 500 eV and Γ. They were interpolated to 4×4×4 wavevectors, with the long-ranged forces of the Born charges. A mode's diffusivity sums its couplings to the others by the heat flux, and we gave that sum's delta function a Gaussian's standard deviation of 1.2 meV, which is four spacings of the lower half of the modes. The modes have Bose–Einstein statistics, and the structure is frozen at every temperature. Anharmonicity, the long free paths of sound waves, any electrons' heat and a film's interfaces are left out.", "known_error": "It usually reads low, and it failed its check on films. For about 55 bulk oxide glasses at room temperature, it gave a median 0.8 of the measured value, and 0.65 to 1.1 for eight in ten. About a quarter of those were measured as diffusivities, which we multiplied by our own heat capacities. For 19 oxide and nitride films the median was 0.8 too, but that range was 0.5 to 1.6, and it predicted the changes between one laboratory's films no better than assuming none. In–Zn and In–Ga–Zn oxides read 0.45 to 0.75, and no oxide of Hf or Zr could be checked. Other temperatures are nearly unchecked, and the cold values can be much lower still, as Si₃N₄'s was at 100 K.", "at_300_k_w_per_m_k": 0.748, "along_x_y_and_z_at_300_k_w_per_m_k": [0.764, 0.762, 0.716], "by_temperature_w_per_m_k": {"100 K": 0.4, "150 K": 0.539, "200 K": 0.634, "250 K": 0.7, "300 K": 0.748, "400 K": 0.808, "500 K": 0.842, "600 K": 0.863}}, "dielectric_response": {"method": "Perturbation theory in r²SCAN+rVV10 by our DFT code, on a shifted 2×2×2 mesh, with the ions' part from the harmonic modes at Γ. One soft mode can dominate that part in a cell.", "known_error": "These weren't themselves checked against measurements. In 356 oxide cells both constants were a median 2% above those of a method in VASP, whose static constant erred by about 25% against measured oxides. That one was 1.6 to 1.8 times too high for five of nine films with much La or Zr, and only 0.4 to 0.6 of the four highest measured constants, those of Nb₂O₅, SrTa₂O₆, LaLuO₃ and a bismuth borate.", "electronic_dielectric_constant": 2.88, "static_dielectric_constant": 9.47, "mean_born_charges_e": {"Al": 2.49, "O": -1.91, "Sr": 2.38}}, "run_times": ["r²SCAN+rVV10 relaxation, perturbation theory with a field and Allen–Feldman sums in our DFT code (98 atoms): 562 s on 16 vCPUs (AMD EPYC)."]}